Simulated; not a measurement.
{"formula": "MgSn2O5", "space_group": "Cmcm", "property": "Seebeck coefficient against doping and temperature", "of": {"carriers": "electrons"}, "method": {"name": "Boltzmann equation at a constant relaxation time, on r²SCAN's bands with spin–orbit coupling", "program": "The DFT code and BoltzTraP2 26.3.1", "known_error": "In our only tests with gaps over 1 eV in r²SCAN, on three oxides and TiCoSb, whose gaps reach 2.2 eV, it fell short of all 14 measured coefficients, typically by a third. Our checks add no k-points between the lines that a note describes, so a value can occasionally be off by several times what they show, above all where many bands cross near an edge, as in a supercell."}, "notes": ["Each mass is that of one parabolic band with as many electrons and the same conductivity or Seebeck coefficient.", "The values without an axis are for grains of all orientations side by side.", "While one sign of carrier conducts, the coefficient depends on how the relaxation time changes with energy, and not on its length. The second set of values has scattering in proportion to the density of states, which in doped crystals missed measurements by more, nearly always falling short, and sometimes had the wrong sign.", "The highest power factor is sought among the dopings of 10¹⁷ to 10²¹ per cm³ that give the coefficient the carriers' own sign, and leave the Fermi level within 0.5 eV of the gap.", "Doping only moves the Fermi level in the static crystal's bands, which is crude at 10²¹ per cm³. Phonon drag and polarons are left out, and whether the crystal can be so doped or so heated isn't calculated.", "The remaining notes are on the crystal's structure and ground state.", "The gap in r²SCAN is typically 20 to 30% too narrow, by our tests."], "values": {"net_doping_per_cm3": [1e+18, 1e+19, 1e+20, 1e+21], "seebeck_coefficient_microvolt_per_K": {"300 K": [-339, -156, -43, null], "600 K": [-429, -236, -83, null], "900 K": [-483, -288, -118, null]}, "seebeck_coefficient_with_scattering_by_density_of_states_microvolt_per_K": {"300 K": [-294, -118, -24, null], "600 K": [-380, -191, -51, null], "900 K": [-432, -238, -77, null]}, "seebeck_coefficient_by_axis_microvolt_per_K": {"a": {"300 K": [-339, -156, -44, null], "600 K": [-430, -237, -84, null], "900 K": [-484, -289, -119, null]}, "b": {"300 K": [-339, -156, -43, null], "600 K": [-428, -236, -83, null], "900 K": [-482, -287, -117, null]}, "c": {"300 K": [-338, null, -43, null], "600 K": [-429, -236, -83, null], "900 K": [-483, -288, -118, null]}}, "conductivity_over_relaxation_time_1e18_per_ohm_m_s": {"300 K": [0.092, 0.91, 8.3, null], "600 K": [0.089, 0.88, 8.2, null], "900 K": [0.086, 0.85, 8.0, null]}, "conductivity_over_relaxation_time_by_axis_1e18_per_ohm_m_s": {"a": {"300 K": [0.094, 0.93, 8.6, null], "600 K": [0.091, 0.9, 8.4, null], "900 K": [0.088, 0.88, 8.3, null]}, "b": {"300 K": [0.087, 0.86, 7.8, null], "600 K": [0.084, 0.83, 7.6, null], "900 K": [0.081, 0.8, 7.5, null]}, "c": {"300 K": [0.095, null, 8.5, null], "600 K": [0.092, 0.91, 8.4, null], "900 K": [0.088, 0.88, 8.2, null]}}, "fermi_level_above_the_conduction_band_bottom_eV": {"300 K": [-0.03, 0.04, 0.25, null], "600 K": [-0.13, 0.01, 0.24, null], "900 K": [-0.24, -0.05, 0.22, null]}, "conductivity_mass_in_electron_masses": {"300 K": [0.31, 0.31, 0.34, null], "600 K": [0.32, 0.32, 0.35, null], "900 K": [0.33, 0.33, 0.35, null]}, "seebeck_mass_in_electron_masses": {"300 K": [0.3, 0.3, 0.31, null], "600 K": [0.3, 0.3, 0.31, null], "900 K": [0.31, 0.31, 0.32, null]}, "highest_power_factor_over_relaxation_time_1e10_W_per_m_K2_s": {"300 K": 2.3, "600 K": 6.2, "900 K": 11}, "doping_at_that_power_factor_per_cm3": {"300 K": 1e+19, "600 K": 4e+19, "900 K": 8e+19}, "seebeck_coefficient_at_that_power_factor_microvolt_per_K": {"300 K": -130, "600 K": -135, "900 K": -134}, "gap_of_these_bands_eV": 2.63}, "structure": {"cell": {"a": 3.941, "b": 10.319, "c": 10.214}, "sites": [["Mg", "4c", 0, 0.1877, 0.25], ["Sn", "8f", 0, 0.1356, 0.5666], ["O", "4c", 0, 0.7745, 0.25], ["O", "8f", 0, 0.0516, 0.1151], ["O", "8f", 0, 0.3059, 0.0642]], "relaxed_in": "r²SCAN", "starting_structure": "a calculated one from the Materials Project"}, "ground_state": {"method": "r²SCAN", "program": "dft", "energy_above_hull_meV_per_atom": 57, "magnetic_order": "none"}, "notes_on_the_results": {"notes": ["The bands have a gap of 2.63 eV, against a gap of 2.63 eV without spin–orbit coupling.", "Within 0.3 eV of their bottom, the conduction bands have minima at Γ (one valley).", "The sums count the calculated bands' states within 1.2 eV of the band edges, with BoltzTraP2's limit on the Fermi function's argument (fd._FD_XMAX) set to 60. For the second set, our script finds the mean squared velocity at each energy in bins of 0.005 meV, on up to eight randomly shifted k-meshes.", "BoltzTraP2 interpolated the bands from 748 k-points that symmetry leaves distinct, and misses further points near the edges by about 1 meV. The crystal's lattice planes lie up to 10.2 Å apart, so each k-point near a band edge was put on a line of 12 across the zone, at right angles to those planes. As a check, the sums were repeated with lines of half as many, and with a Fourier series that is smoother from one line to the next, each time with other random shifts. That changes the given tables of Seebeck coefficients and conductivities by 5% or less, with a coefficient's size taken as at least 86 μV/K and at most 500. Any that it changes by over 5%, or doesn't give, is null, as is an axis's coefficient wherever its conductivity is. So is any mass or power factor that rests on one, or itself changes by over 10%, or whose best doping isn't settled.", "A Seebeck coefficient is also null where the Fermi level would lie over 0.5 eV beyond the gap, which wasn't calculated."]}, "run_times": {"this_property": ["r²SCAN+SOC single point with band energies, 3 runs (16 atoms, 48 k-points): from 15 s (bands at 40 k-points) to 43 s (bands at 194 k-points) on 16 vCPUs (AMD EPYC), summing to 86 s.", "r²SCAN+SOC single point with band energies, 2 runs (16 atoms, 48 k-points): 45 s (bands at 233 k-points) and 84 s (bands at 234 k-points) on 16 vCPUs (Intel Xeon).", "BoltzTraP2, band interpolation and Boltzmann transport, 3 runs (16 atoms, 14 bands): from 31 s (553 irreducible k-points) to 35 s (748 irreducible k-points) on 4 vCPUs (Intel Xeon), summing to 98 s.", "BoltzTraP2, band interpolation and search for valleys (16 atoms, 14 bands, 287 irreducible k-points): 3 s on 4 vCPUs (AMD EPYC).", "Together these used 64 vCPU-minutes."]}}